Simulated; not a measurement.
{"material": "Pnma PdGe(111) on I4/mmm MoSi₂(001)", "family": "joints between two conductors", "design": {"substrate": "MoSi2", "film": "PdGe", "fit": 1}, "method": "One abrupt interface between two stoichiometric slabs in vacuum, at 0 K, with the film strained to the substrate. Indices are on the axes of each space group's standard setting. Each crystal was relaxed beforehand in r²SCAN+rVV10 in VASP. The learned potential PET-MAD ranked its faces and endings, and with D3 chose the arrangement, and but for magnetic metals and some other magnets set the film's thinning and inner displacements and each slab's far face, which DFT holds as they are. r²SCAN+rVV10 in our DFT code (PAW, 480 eV, dipole correction) relaxed up to 6 Å on each side of the interface, and the same atoms of each slab alone, for up to three pairs of endings. The values are those of the pair with the highest work of separation less the cost of its two cuts, which is the potential's less what the bare slabs gain in DFT.", "check_against_measurements": {"summary": "The works were compared with published values for 30 pairs. The 6 pairs of solid elements, whose values rest on estimated surface energies, were 0.27 J/m² off (root mean square), but the 24 of a metal on a carbide, nitride or boride, mostly measured as liquid drops and then raised by 28% (the median by which the solid metals' calculated surface energies exceed their liquids' measured surface tensions), were 1.3 J/m² too high on average, and their differences hardly beat predicting none (1.15 against 1.26 J/m²). The work functions of 41 faces, nearly all of elements, were 0.31 eV off, and 0.11 eV too low on average. Works between other compounds, and the distance, are unchecked. About a fifth of the library was added after this comparison: most of its magnets, ordered alloys and semimetals, every crystal of over 24 atoms, and those with Pr, Nd or a noble gas.", "properties": {"work of separation": {"bar": "missed, with an error in a change of 1.18 J/m², against a bar of 0.45 and 1.44 for predicting no change", "least_change_taken_as_resolved": "1.45 J/m²"}, "contact potential": {"bar": "missed, with an error in a change of 0.41 eV, against a bar of 0.30 and 0.82 for predicting no change", "least_change_taken_as_resolved": "0.45 eV"}}}, "warnings": ["Nothing tests how far the two crystals would react in time, or whether this interface could be grown. Other faces, endings or oxygen contents can give very different values."], "caution": "Some of these results are doubtful; see the notes after them.", "substrate": {"formula": "MoSi2", "space_group": "I4/mmm", "lattice_lengths_A": [3.198, 3.198, 7.817], "face": "(001)", "cells_in_the_ending": 1, "outer_planes_before_relaxing": "Si, Mo at 1.3 Å, Si at 2.6 Å", "on_the_relaxed_bare_face": "each element's outermost atom lies at a depth of 0.0 Å for Si and 1.2 Å for Mo", "bare_work_function_eV": 4.6}, "film": {"formula": "PdGe", "space_group": "Pnma", "lattice_lengths_A": [5.766, 3.518, 6.301], "face": "(111)", "cells_in_the_ending": 1, "outer_planes_before_relaxing": "Pd, Pd at 0.3 Å, PdGe at 1.2 Å, PdGe₂ at 1.6 Å", "on_the_relaxed_bare_face": "each element's outermost atom lies at a depth of 0.0 Å for Pd and 0.6 Å for Ge", "note": "The lattice lengths are the unstrained crystal's, and the bare levels the strained film's.", "bare_work_function_eV": 4.54}, "fit": "2 cells of PdGe(111) on 9 of MoSi₂(001), with [01-1] along [120], in 92.0 Å² and 161 atoms; the film is strained by +0.9% and −3.3% in the plane and +1.2% along its normal", "values": {"work_of_separation_J_per_m2": 2.66, "shortest_distance_across_A": 2.26, "contact_potential_eV": -0.05}, "standard_errors": {}, "definitions": {"work_of_separation_J_per_m2": "The energy to part the interface into two relaxed slabs, with the film still strained.", "shortest_distance_across_A": "The shortest distance between an atom of the substrate and one of the film.", "contact_potential_eV": "The film's work function less the substrate's, on the bare faces that join."}, "search": ["the learned potential PET-MAD, with D3's dispersion, relaxed 30 placings of 3 pairs of endings, and has a work of separation of 2.67 J/m² for this one", "MoSi₂ ends, before relaxing and in one cell of its face, in Si, Mo at 1.3 Å, Si at 2.6 Å", "PdGe ends, before relaxing and in one cell of its face, in Pd, Pd at 0.3 Å, PdGe at 1.2 Å, PdGe₂ at 1.6 Å"], "other_endings": ["in the same DFT with PdGe ending in Pd, PdGe at 0.9 Å, PdGe₂ at 1.3 Å, Ge at 1.6 Å (the cut goes through a plane of Pd₂, and leaves it partly filled, with Pd), which ranks 0.36 J/m² behind: contact potential +0.14 eV and work of separation 2.24 J/m², with a bare work function of 4.74 eV for PdGe and Pd–Si nearest across (its joined cell's furthest atom, of Pd, moved 0.60 Å)", "in the same DFT with PdGe ending in PdGe, PdGe₂ at 0.4 Å, Ge at 0.8 Å, Pd₂ at 1.7 Å, which ranks 0.45 J/m² behind: contact potential +0.13 eV and work of separation 2.22 J/m², with a bare work function of 4.73 eV for PdGe and Ge–Si nearest across (its joined cell's furthest atom, of Ge, moved 0.57 Å)"], "bonding": "shortest distance across 2.26 Å (Pd–Si, the film's atom first); contacts within 1.17 times their covalent radii and 0.7 Å of both atoms' shortest: Pd–Si 13.0 per nm² at 2.26–2.84 Å, Ge–Si 2.2 per nm² at 2.41–2.46 Å, Pd–Mo 1.1 per nm² at 2.93 Å", "structure": {"cell_A": [[3.198, 6.396, 0.0], [-12.792, 3.198, 0.0], [0.0, 0.0, 38.4]], "symbols": "Si Mo Si Si Mo Si Si Mo Si Si Mo Si Si Mo Si Si Mo Si Si Mo Si Si Mo Si Si Mo Si Si Mo Si Si Mo Si Si Mo Si Si Mo Si Si Mo Si Si Mo Si Si Mo Si Si Mo Si Si Mo Si Si Mo Si Si Mo Si Si Mo Si Si Mo Si Si Mo Si Si Mo Si Si Mo Si Si Mo Si Si Mo Si Ge Pd Ge Ge Pd Ge Pd Pd Ge Pd Ge Ge Pd Ge Pd Pd Ge Pd Ge Ge Pd Ge Pd Pd Ge Pd Ge Ge Pd Ge Pd Pd Ge Pd Ge Ge Pd Ge Pd Pd Ge Pd Ge Ge Pd Ge Pd Pd Ge Pd Ge Ge Pd Ge Pd Pd Ge Pd Ge Ge Pd Ge Pd Pd Ge Pd Ge Ge Pd Ge Pd Pd Ge Pd Ge Ge Pd Ge Pd Pd", "substrate_atoms": 81, "positions_from_the_learned_potential_A": [[-7.99, 4.79, 7.08], [-9.59, 3.2, 8.32], [-7.99, 4.8, 9.57], [-6.4, 6.4, 10.88], [-7.99, 4.8, 12.15], [-9.6, 3.2, 13.41], [-7.99, 4.79, 14.72], [-9.6, 3.19, 15.9], [-8.06, 4.76, 17.26], [-7.99, 7.99, 7.08], [-9.59, 6.39, 8.32], [-7.99, 7.99, 9.57], [-9.59, 3.2, 10.88], [-7.99, 7.99, 12.15], [-9.59, 6.4, 13.43], [-8.01, 8.0, 14.71], [-9.58, 6.41, 16.01], [-7.99, 8.06, 17.28], [-4.79, 4.79, 7.08], [-6.4, 3.2, 8.32], [-4.8, 4.8, 9.57], [-3.2, 6.4, 10.88], [-4.8, 4.8, 12.15], [-6.4, 3.2, 13.45], [-4.81, 4.79, 14.74], [-6.4, 3.2, 16.04], [-4.79, 4.97, 17.24], [-4.79, 7.99, 7.08], [-6.4, 6.39, 8.32], [-4.8, 7.99, 9.57], [-6.4, 3.2, 10.88], [-4.8, 7.99, 12.15], [-6.4, 6.4, 13.44], [-4.79, 8.0, 14.74], [-6.44, 6.39, 16.01], [-5.06, 8.06, 17.32], [-1.6, 4.79, 7.08], [-3.2, 3.2, 8.32], [-1.6, 4.8, 9.57], [-0.0, 6.4, 10.88], [-1.6, 4.8, 12.15], [-3.19, 3.2, 13.44], [-1.6, 4.79, 14.74], [-3.2, 3.19, 16.0], [-1.75, 4.83, 17.23], [-4.79, 1.6, 7.08], [-3.2, 6.39, 8.32], [-4.8, 1.6, 9.57], [-3.2, 3.2, 10.88], [-4.8, 1.6, 12.15], [-3.2, 6.39, 13.44], [-4.79, 1.61, 14.72], [-3.21, 6.43, 15.98], [-4.65, 1.5, 17.2], [-11.19, 4.79, 7.08], [-9.59, 9.59, 8.32], [-11.19, 4.8, 9.57], [-9.59, 6.4, 10.88], [-11.19, 4.8, 12.15], [-0.01, 0.01, 13.43], [-11.2, 4.83, 14.71], [-12.77, 3.21, 15.96], [-11.05, 4.68, 17.19], [1.6, 4.79, 7.08], [-0.0, 3.2, 8.32], [1.6, 4.8, 9.57], [-0.0, 0.0, 10.88], [1.6, 4.8, 12.15], [-0.01, 3.2, 13.46], [1.61, 4.78, 14.74], [0.0, 3.2, 16.04], [1.74, 4.89, 17.27], [-1.6, 1.6, 7.08], [-0.0, 6.39, 8.32], [-1.6, 1.6, 9.57], [-0.0, 3.2, 10.88], [-1.6, 1.6, 12.15], [0.01, 6.4, 13.44], [-1.59, 1.61, 14.77], [0.01, 6.36, 15.99], [-1.66, 1.5, 17.35], [1.41, 6.83, 31.32], [-0.66, 5.45, 30.93], [0.61, 3.28, 31.1], [-9.53, 6.68, 31.01], [-2.01, 2.9, 30.7], [-10.58, 3.25, 30.6], [0.11, 1.12, 29.77], [1.81, 5.05, 29.42], [-0.4, 6.1, 28.62], [-8.92, 6.37, 28.39], [-1.44, 2.52, 28.31], [1.33, 2.86, 28.3], [-10.35, 3.84, 28.0], [-9.26, 8.95, 27.86], [1.33, 6.77, 26.98], [-0.15, 4.25, 26.73], [-8.77, 6.87, 25.93], [-10.88, 5.59, 25.69], [-9.79, 3.34, 25.55], [-0.62, 2.1, 25.48], [-9.12, 9.44, 25.34], [1.56, 4.96, 25.1], [-0.67, 5.97, 24.29], [-2.16, 3.43, 23.99], [-10.7, 6.04, 23.13], [-0.02, 1.57, 23.04], [-8.56, 8.91, 22.75], [-2.51, 1.25, 22.7], [1.73, 5.43, 22.64], [-0.41, 4.17, 22.37], [-9.15, 6.82, 21.34], [-10.67, 4.21, 21.09], [0.05, 2.5, 20.51], [-2.25, 1.26, 19.89], [2.12, 5.35, 20.14], [-7.83, 8.41, 19.69], [-0.1, 5.07, 18.83], [-2.14, 3.81, 19.77], [-10.86, 6.29, 18.92], [0.19, 0.73, 18.83], [-4.98, 8.42, 31.32], [-7.06, 7.05, 30.93], [-5.78, 4.88, 31.1], [-3.14, 5.09, 31.01], [-8.4, 4.5, 30.7], [-4.18, 1.65, 30.6], [-6.29, 2.72, 29.77], [-4.59, 6.65, 29.42], [-6.8, 7.7, 28.62], [-2.52, 4.77, 28.39], [-7.83, 4.12, 28.31], [-5.07, 4.46, 28.3], [-3.96, 2.24, 28.0], [-2.87, 7.35, 27.86], [-5.07, 8.37, 26.98], [-6.55, 5.84, 26.73], [-2.38, 5.27, 25.93], [-4.49, 3.99, 25.69], [-3.4, 1.74, 25.55], [-7.01, 3.69, 25.48], [-2.72, 7.84, 25.34], [-4.84, 6.56, 25.1], [-7.06, 7.57, 24.29], [-8.56, 5.04, 24.02], [-4.44, 4.5, 23.24], [-6.57, 3.22, 22.91], [-2.2, 7.43, 22.86], [-9.08, 2.91, 22.65], [-4.76, 7.02, 22.6], [-6.92, 5.79, 22.4], [-2.6, 5.27, 21.76], [-4.05, 2.73, 21.5], [-6.34, 3.54, 20.35], [-8.58, 2.33, 20.25], [-4.26, 6.14, 20.02], [-1.41, 6.9, 20.09], [-6.7, 6.14, 20.04], [-8.78, 4.83, 19.55], [-4.33, 3.35, 18.79], [-3.22, 7.94, 18.69]], "relaxed_positions_A": [[-7.99, 4.79, 7.08], [-9.59, 3.2, 8.32], [-7.99, 4.8, 9.57], [-6.4, 6.4, 10.88], [-7.99, 4.8, 12.15], [-9.6, 3.19, 13.42], [-7.99, 4.77, 14.75], [-9.61, 3.19, 15.95], [-8.06, 4.72, 17.29], [-7.99, 7.99, 7.08], [-9.59, 6.39, 8.32], [-7.99, 7.99, 9.57], [-9.59, 3.2, 10.88], [-7.99, 7.99, 12.15], [-9.58, 6.39, 13.44], [-8.02, 8.0, 14.74], [-9.57, 6.39, 16.05], [-7.99, 8.05, 17.33], [-4.79, 4.79, 7.08], [-6.4, 3.2, 8.32], [-4.8, 4.8, 9.57], [-3.2, 6.4, 10.88], [-4.8, 4.8, 12.15], [-6.4, 3.2, 13.45], [-4.8, 4.8, 14.77], [-6.39, 3.2, 16.09], [-4.81, 5.02, 17.26], [-4.79, 7.99, 7.08], [-6.4, 6.39, 8.32], [-4.8, 7.99, 9.57], [-6.4, 3.2, 10.88], [-4.8, 7.99, 12.15], [-6.39, 6.41, 13.45], [-4.8, 8.0, 14.79], [-6.43, 6.4, 16.03], [-5.14, 8.14, 17.44], [-1.6, 4.79, 7.08], [-3.2, 3.2, 8.32], [-1.6, 4.8, 9.57], [-0.0, 6.4, 10.88], [-1.6, 4.8, 12.15], [-3.19, 3.2, 13.45], [-1.6, 4.8, 14.77], [-3.19, 3.2, 16.08], [-1.74, 4.83, 17.24], [-4.79, 1.6, 7.08], [-3.2, 6.39, 8.32], [-4.8, 1.6, 9.57], [-3.2, 3.2, 10.88], [-4.8, 1.6, 12.15], [-3.2, 6.39, 13.44], [-4.78, 1.6, 14.75], [-3.2, 6.44, 16.01], [-4.66, 1.54, 17.22], [-11.19, 4.79, 7.08], [-9.59, 9.59, 8.32], [-11.19, 4.8, 9.57], [-9.59, 6.4, 10.88], [-11.19, 4.8, 12.15], [-0.0, 0.0, 13.43], [-11.2, 4.84, 14.75], [-12.78, 3.2, 16.0], [-11.05, 4.69, 17.22], [1.6, 4.79, 7.08], [-0.0, 3.2, 8.32], [1.6, 4.8, 9.57], [-0.0, 0.0, 10.88], [1.6, 4.8, 12.15], [-0.01, 3.2, 13.46], [1.62, 4.78, 14.77], [0.02, 3.19, 16.09], [1.77, 4.86, 17.28], [-1.6, 1.6, 7.08], [-0.0, 6.39, 8.32], [-1.6, 1.6, 9.57], [-0.0, 3.2, 10.88], [-1.6, 1.6, 12.15], [0.01, 6.4, 13.44], [-1.59, 1.61, 14.8], [0.02, 6.38, 16.03], [-1.66, 1.5, 17.4], [1.39, 6.8, 31.37], [-0.69, 5.43, 30.98], [0.59, 3.26, 31.15], [-9.56, 6.66, 31.06], [-2.03, 2.87, 30.75], [-10.6, 3.23, 30.65], [0.08, 1.09, 29.82], [1.79, 5.02, 29.47], [-0.43, 6.07, 28.67], [-8.94, 6.35, 28.44], [-1.46, 2.49, 28.36], [1.31, 2.84, 28.35], [-10.38, 3.82, 28.05], [-9.29, 8.92, 27.91], [1.31, 6.74, 27.03], [-0.17, 4.22, 26.78], [-8.79, 6.85, 25.98], [-10.91, 5.56, 25.74], [-9.82, 3.32, 25.6], [-0.64, 2.07, 25.53], [-9.14, 9.42, 25.39], [1.54, 4.94, 25.15], [-0.69, 5.94, 24.34], [-2.17, 3.42, 24.09], [-10.75, 6.03, 23.19], [-0.07, 1.57, 23.05], [-8.6, 8.92, 22.79], [-2.58, 1.27, 22.77], [1.68, 5.43, 22.67], [-0.47, 4.17, 22.42], [-9.18, 6.8, 21.45], [-10.65, 4.22, 21.1], [0.06, 2.53, 20.52], [-2.23, 1.17, 19.98], [2.13, 5.32, 20.17], [-7.88, 8.38, 19.77], [-0.08, 5.02, 18.78], [-2.15, 3.76, 19.8], [-10.81, 6.28, 18.95], [0.19, 0.74, 18.83], [-5.0, 8.4, 31.37], [-7.08, 7.02, 30.98], [-5.8, 4.86, 31.15], [-3.16, 5.06, 31.06], [-8.42, 4.47, 30.75], [-4.21, 1.63, 30.65], [-6.31, 2.69, 29.82], [-4.61, 6.62, 29.47], [-6.82, 7.67, 28.67], [-2.55, 4.75, 28.44], [-7.86, 4.09, 28.36], [-5.09, 4.44, 28.35], [-3.98, 2.22, 28.05], [-2.89, 7.32, 27.91], [-5.09, 8.34, 27.03], [-6.57, 5.82, 26.78], [-2.4, 5.25, 25.98], [-4.51, 3.97, 25.74], [-3.42, 1.72, 25.6], [-7.03, 3.67, 25.53], [-2.74, 7.82, 25.39], [-4.86, 6.54, 25.15], [-7.09, 7.54, 24.34], [-8.61, 5.0, 24.06], [-4.46, 4.44, 23.27], [-6.58, 3.17, 22.96], [-2.21, 7.38, 22.88], [-9.1, 2.87, 22.65], [-4.78, 6.99, 22.62], [-6.94, 5.75, 22.48], [-2.67, 5.22, 21.78], [-4.13, 2.65, 21.45], [-6.42, 3.55, 20.4], [-8.59, 2.26, 20.22], [-4.26, 6.18, 20.06], [-1.43, 6.79, 20.11], [-6.7, 6.15, 20.13], [-8.73, 4.81, 19.6], [-4.4, 3.44, 18.82], [-3.2, 7.93, 18.68]], "largest_force_eV_per_A": 0.051}, "notes_on_the_results": {"warnings": ["The joined cell has rearranged, moving an atom of Pd in PdGe by 1.2 Å, and another search could end elsewhere."]}, "run_times": ["structure search with the learned potential PET-MAD and D3 (161 atoms): 202 s on 16 vCPUs (Intel Xeon).", "r²SCAN+rVV10 relaxation of a slab in our DFT code, 7 runs (80 to 161 atoms): 94 to 479 s each on 16 vCPUs (AMD EPYC).", "r²SCAN+rVV10 single point of a slab in our DFT code, 3 runs (161 atoms): 438 to 758 s each on 60 vCPUs (AMD EPYC, Intel Xeon).", "r²SCAN+rVV10 single point of a slab in our DFT code, 4 runs (80 to 81 atoms): 155 to 341 s each on 16 vCPUs (AMD EPYC, Intel Xeon)."]}